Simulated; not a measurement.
{"formula": "Ti3RhGe2", "space_group": "Immm", "property": "electric field gradients and quadrupole couplings", "method": {"name": "r²SCAN", "program": "dft", "known_error": "In our tests on 74 crystals, 83 quadrupole couplings of various elements lay typically 10% from the measured ones, and within 25% four times in five, though small ones can be far off."}, "notes": ["The gradients are for atoms at rest. Vzz is the tensor's principal value of largest size. A coupling is the size of eQVzz/h, for the isotope's tabulated quadrupole moment Q (Stone, IAEA, INDC(NDS)-0833, 2021). A site's number counts its element's sites in the structure's order."], "caution": "Some of these results are doubtful; see the notes after them.", "values": {"sites": {"Ti1": {"Vzz_1e21_V_per_m2": 2.36, "asymmetry": 0.8, "Vzz_axis": "along c", "isotope": "49Ti", "quadrupole_coupling_size_MHz": 14.1, "highest_NQR_line_MHz": 2.82}, "Ti2": {"Vzz_1e21_V_per_m2": -2.04, "asymmetry": 0.94, "Vzz_axis": "along c (towards a neighbouring Ge)", "isotope": "49Ti", "quadrupole_coupling_size_MHz": 12.2, "highest_NQR_line_MHz": 2.36}, "Rh": {"Vzz_1e21_V_per_m2": -7.89, "asymmetry": 0.25}, "Ge": {"Vzz_1e21_V_per_m2": -4.71, "asymmetry": 0.97, "isotope": "73Ge", "quadrupole_coupling_size_MHz": 22.3, "highest_NQR_line_MHz": 3.42}}}, "structure": {"cell": {"a": 3.53, "b": 3.86, "c": 13.81}, "sites": [["Ti", "2a", 0, 0, 0], ["Ti", "4j", 0.5, 0, 0.1734], ["Rh", "2c", 0.5, 0.5, 0], ["Ge", "4j", 0.5, 0, 0.3618]], "relaxed_in": "r²SCAN", "starting_structure": "a calculated one from the Alexandria database"}, "ground_state": {"method": "r²SCAN", "program": "dft", "energy_above_hull_meV_per_atom": 36, "magnetic_order": "none"}, "notes_on_the_results": {"notes": ["At Rh and Ge, a coarser mesh of k-points may change the gradient by up to a quarter, or by 0.04 × 10²¹ V/m² where it is small.", "Where the asymmetry is near 1, Vzz's sign and axis say little."]}, "run_times": {"this_property": ["r²SCAN single point with electric field gradients (6 atoms, 4,608 k-points): 21 s on 16 vCPUs (AMD EPYC).", "r²SCAN single point with electric field gradients (6 atoms, 1,944 k-points): 30 s on 4 vCPUs (AMD EPYC).", "Together these used 7.6 vCPU-minutes."]}}